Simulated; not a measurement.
{"formula": "Te2O5", "space_group": "P2_1", "property": "electric field gradients and quadrupole couplings", "method": {"name": "r²SCAN", "program": "dft", "known_error": "In our tests on 74 crystals, 83 quadrupole couplings of various elements lay typically 10% from the measured ones, and within 25% four times in five, though small ones can be far off."}, "notes": ["The gradients are for atoms at rest. Vzz is the tensor's principal value of largest size. A coupling is the size of eQVzz/h, for the isotope's tabulated quadrupole moment Q (Stone, IAEA, INDC(NDS)-0833, 2021). A site's number counts its element's sites in the structure's order.", "Spin–orbit coupling is left out, which can move the gradients at and beside Te. In our tests it moved some heavy elements' by next to nothing, and Bi's in Bi₂Se₃ by over half.", "The remaining notes are on the crystal's structure and ground state.", "The gap in r²SCAN is typically 20 to 30% too narrow, by our tests."], "caution": "Some of these results are doubtful; see the notes after them.", "structure": {"cell": {"a": 5.411, "b": 4.73, "c": 8.028, "beta": 103.82}, "sites": [["Te", "2a", 0.1379, 0, 0.3785], ["Te", "2a", 0.2562, 0.3864, 0.0106], ["O", "2a", 0.0335, 0.6474, 0.0966], ["O", "2a", 0.1222, 0.347, 0.4884], ["O", "2a", 0.1676, 0.5795, 0.7931], ["O", "2a", 0.333, 0.2075, 0.2237], ["O", "2a", 0.4694, 0.1466, 0.9084]], "relaxed_in": "r²SCAN", "starting_structure": "a measured one from the Crystallography Open Database"}, "values": {"sites": {"Te1": {"Vzz_1e21_V_per_m2": -48.2, "asymmetry": 0.28}, "Te2": {"Vzz_1e21_V_per_m2": -9.53, "asymmetry": 0.43}, "O1": {"Vzz_1e21_V_per_m2": 14.0, "asymmetry": 0.72, "Vzz_axis": "at 21° to its shortest bond (to Te)", "isotope": "17O", "quadrupole_coupling_size_MHz": 8.64, "highest_NQR_line_MHz": 2.39}, "O2": {"Vzz_1e21_V_per_m2": 12.4, "asymmetry": 0.38, "Vzz_axis": "at 15° to its shortest bond (to Te)", "isotope": "17O", "quadrupole_coupling_size_MHz": 7.69, "highest_NQR_line_MHz": 2.25}, "O3": {"Vzz_1e21_V_per_m2": 13.8, "asymmetry": 0.89, "Vzz_axis": "at 28° to its shortest bond (to Te)", "isotope": "17O", "quadrupole_coupling_size_MHz": 8.56, "highest_NQR_line_MHz": 2.31}, "O4": {"Vzz_1e21_V_per_m2": 15.7, "asymmetry": 0.29, "Vzz_axis": "towards a neighbouring Te", "isotope": "17O", "quadrupole_coupling_size_MHz": 9.74, "highest_NQR_line_MHz": 2.88}, "O5": {"Vzz_1e21_V_per_m2": 15.7, "asymmetry": 0.56, "Vzz_axis": "at 22° to its shortest bond (to Te)", "isotope": "17O", "quadrupole_coupling_size_MHz": 9.7, "highest_NQR_line_MHz": 2.76}}}, "ground_state": {"method": "r²SCAN", "program": "dft", "energy_above_hull_meV_per_atom": 0, "magnetic_order": "none"}, "notes_on_the_results": {"notes": ["By Löwdin's projections, O1's p orbital along the axis of Vzz holds 1.45 electrons, and the two across it 1.81 each on average; O4's p orbital along the axis of Vzz holds 1.42 electrons, and the two across it 1.82 each on average; O5's p orbital along the axis of Vzz holds 1.42 electrons, and the two across it 1.82 each on average. These counts move charge from anions to cations, so they compare only between sites with like neighbours, and to about 0.03 electron. They can explain a change of tens of percent in a gradient, but no smaller one.", "Where the asymmetry is near 1, Vzz's sign and axis say little."]}, "run_times": {"this_property": ["r²SCAN single point with electric field gradients (14 atoms, 192 k-points): 20 s on 4 vCPUs (AMD EPYC).", "r²SCAN single point (14 atoms, 192 k-points): 43 s on 4 vCPUs (Intel Xeon).", "Together these used 4.2 vCPU-minutes."]}}